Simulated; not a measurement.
{"material": "WB₂ on diamond(111)", "family": "contacts to diamond", "design": {"semiconductor": "diamond", "face": "(111)", "contact": "WB2", "termination": null}, "name": "WB₂ on diamond(111)", "semiconductor": "diamond", "semiconductor_face": "(111)", "contact": "WB2", "contact_structure": "relaxed from COD 1510852", "contact_space_group": "P6_3/mmc", "spin": "none, so any magnetic order is left out", "terminating_element": null, "segregated_element": null, "method": "Periodic cells of alternating semiconductor and contact, each with two interfaces and its own orientation of the contact, which takes the strain. The learned potential PET-MAD chose each cell's endings and arrangement. Our DFT code then relaxed all but the semiconductor's middle in r²SCAN (PAW, 480 eV). A barrier joins r²SCAN's Fermi level to the bulk's HSE06 band edges through the electrostatic potential in that middle, with spin–orbit coupling in the valence edge. It and the interface energy are means of the cell's two interfaces. The interface energy is against the bulk semiconductor and the strained contact, whose strain energy is the learned potential's, at the chemical potentials given, which are in the middle of any range that is left free, and against the pure element for any added atoms. That with no reservoir has each cell at the potentials that favour it least, of those that the two crystals allow. A relaxation has settled once its forces are under 0.12 eV/Å and the next step promises under 0.03 eV, or once they are under 0.35 eV/Å and two steps have gained under 0.03 eV.", "check_against_measurements": {"summary": "This method failed its comparison with measurements on such contacts. Against published hole barriers of 38 contacts on bare or terminated diamond, it was 0.62 eV off (root mean square), and 0.31 eV too high on average. The difference between two contacts or terminations was 0.66 eV off, which ties with the 0.67 eV of predicting none. Compounds and interface energies are unchecked. That comparison came before terminated faces were made to keep their order, and a rerun of most of those cases was no better. The calculated gap is 5.30 eV, against a measured 5.47 (as quoted by Baumann and Nemanich, Journal of Applied Physics 83, 2072, 1998). So these values are this method's, and aren't known to be a real contact's.", "properties": {}}, "notes": ["with one cell, the barrier is that of the arrangement found, and another search could give a different one", "every interface is clean and at 0 K; the search lets the outer 3 to 4 Å of each crystal mix, which for a reactive metal can take up most or all of the contact, as that may be only 11 Å thick", "the search is short and can miss the lowest arrangement, and the barriers have no image lowering or band bending", "the k-mesh is shifted to leave out the zone's centre, so states at a band's very edge aren't sampled; a negative barrier means that the Fermi level lies in the band, and its size is rough", "VASP supplied the band edges' small steps from the k-mesh to the true extrema, and the spin–orbit shift"], "caution": "Some of these results are doubtful; see the notes after them.", "electron_barrier_eV": 4.75, "hole_barrier_eV": 0.55, "hse06_band_gap_eV": 5.3, "interface_energy_J_per_m2": 3.88, "interface_energy_with_no_reservoir_J_per_m2": 4.07, "values_are": "means over the cells", "cells_without_a_result": 0, "barrier_standard_error_eV": 0.14, "barrier_standard_error_is": "from the 0.14 eV by which such a contact's cells usually scatter", "chemical_potentials_against_the_elements_eV": {"C": 0.0, "W": -0.5, "B": -0.25}, "cells": [{"contact_face": "(0001)", "contact_strains_percent": [-3.4, -3.4], "area_angstrom2": 22.0, "formula": "C72B26W12", "electron_barrier_eV": 4.75, "hole_barrier_eV": 0.55, "interface_energy_J_per_m2": 3.88, "k_mesh": [6, 6, 1], "largest_force_eV_per_angstrom": 0.286, "relaxation_settled": true, "thickest_mixed_layer_angstrom": 0.0, "contact_atoms": 38, "contact_atoms_over_3.6_angstrom_from_the_semiconductors": 24, "structure_from_the_learned_potential": {"lattice_angstrom": [[5.035, 0.0, 0.0], [-2.518, 4.361, 0.0], [2.098, -2.181, 34.409]], "species": ["B", "B", "B", "W", "W", "W", "B", "B", "B", "B", "C", "C", "C", "C", "C", "C", "C", "C", "C", "C", "C", "C", "C", "C", "C", "C", "C", "C", "C", "C", "C", "C", "C", "C", "C", "C", "C", "C", "C", "C", "C", "C", "C", "C", "C", "C", "C", "C", "C", "C", "C", "C", "C", "C", "C", "C", "C", "C", "C", "C", "C", "C", "C", "C", "C", "C", "C", "C", "C", "C", "C", "C", "C", "C", "C", "C", "C", "C", "C", "C", "C", "C", "B", "B", "B", "B", "W", "W", "W", "B", "B", "B", "B", "B", "B", "W", "W", "W", "B", "B", "B", "B", "B", "B", "W", "W", "W", "B", "B", "B"], "cartesian_positions_angstrom": [[2.923, 3.618, -13.319], [0.409, 2.184, -13.318], [2.942, 0.718, -13.318], [-0.446, 3.664, -11.733], [-0.385, 0.723, -11.73], [2.071, 2.142, -11.731], [0.312, 2.496, -10.088], [3.26, 0.656, -10.089], [2.706, 3.38, -10.087], [1.254, 0.722, -10.045], [3.68, 0.723, -8.501], [0.042, 2.828, -8.499], [2.547, 2.987, -8.5], [1.249, 0.721, -8.449], [1.248, 3.636, -7.976], [-0.033, 1.409, -7.969], [2.485, 1.493, -7.97], [-1.22, 3.627, -7.966], [1.259, 3.633, -6.426], [-0.017, 1.436, -6.422], [-1.239, 3.628, -6.419], [2.511, 1.472, -6.422], [2.522, 0.006, -5.91], [2.52, 4.352, -5.91], [1.247, 2.178, -5.911], [3.775, 2.178, -5.902], [2.521, 0.004, -4.368], [2.522, 4.354, -4.367], [3.777, 2.176, -4.366], [1.256, 2.178, -4.368], [1.258, 0.725, -3.852], [-0.002, 2.906, -3.853], [3.781, 0.724, -3.853], [2.52, 2.902, -3.855], [1.259, 0.727, -2.313], [0.0, 2.907, -2.313], [3.777, 0.727, -2.313], [2.518, 2.907, -2.313], [2.518, 1.454, -1.799], [1.259, 3.634, -1.799], [0.0, 1.454, -1.799], [-1.259, 3.634, -1.799], [2.518, 1.454, -0.257], [1.259, 3.634, -0.257], [0.0, 1.454, -0.257], [-1.259, 3.634, -0.257], [-1.259, 2.18, 0.257], [-2.518, 4.361, 0.257], [1.259, 2.18, 0.257], [0.0, 4.361, 0.257], [-1.259, 2.18, 1.799], [-2.518, 4.361, 1.799], [1.259, 2.18, 1.799], [0.0, 4.361, 1.799], [0.0, 2.907, 2.313], [1.259, 0.727, 2.313], [2.518, 2.907, 2.313], [3.777, 0.727, 2.313], [-0.005, 2.903, 3.852], [1.258, 0.726, 3.851], [2.518, 2.903, 3.856], [3.776, 0.72, 3.855], [2.52, 1.449, 4.368], [0.0, 1.451, 4.363], [-1.26, 3.638, 4.365], [1.254, 3.625, 4.366], [-0.003, 1.451, 5.903], [2.525, 1.448, 5.912], [-1.265, 3.638, 5.908], [1.254, 3.621, 5.909], [-1.247, 2.192, 6.418], [5.014, 0.001, 6.416], [2.516, -0.007, 6.422], [1.264, 2.157, 6.42], [-1.24, 2.225, 7.967], [4.976, -0.003, 7.964], [-0.004, 4.358, 7.972], [1.272, 2.13, 7.969], [2.508, 2.904, 8.451], [1.213, 0.635, 8.497], [3.718, 0.804, 8.497], [0.085, 2.913, 8.5], [2.516, 2.896, 10.056], [1.06, 0.216, 10.084], [3.437, 1.136, 10.084], [0.523, 2.982, 10.085], [1.684, 1.477, 11.729], [1.697, 4.328, 11.729], [-0.873, 2.893, 11.731], [2.514, -0.008, 13.286], [-0.005, 1.445, 13.297], [2.512, 2.899, 13.333], [4.19, -0.006, 13.972], [1.674, 1.441, 13.972], [-0.839, 2.9, 13.972], [2.514, 2.9, 15.539], [2.514, -0.007, 15.539], [-0.004, 1.446, 15.542], [4.193, -0.006, 17.2], [1.675, 1.447, 17.2], [-0.842, 2.901, 17.2], [0.836, -0.007, 17.202], [3.354, 1.447, 17.202], [0.836, 2.9, 17.201], [2.512, 2.902, 18.86], [2.512, -0.005, 18.859], [-0.006, 1.448, 18.86], [4.191, -0.005, 20.434], [1.674, 1.446, 20.434], [-0.847, 2.9, 20.434]]}, "structure_relaxed_in_r2scan": {"lattice_angstrom": [[5.035, 0.0, 0.0], [-2.518, 4.361, 0.0], [2.09, -2.177, 34.441]], "species": ["B", "B", "B", "W", "W", "W", "B", "B", "B", "B", "C", "C", "C", "C", "C", "C", "C", "C", "C", "C", "C", "C", "C", "C", "C", "C", "C", "C", "C", "C", "C", "C", "C", "C", "C", "C", "C", "C", "C", "C", "C", "C", "C", "C", "C", "C", "C", "C", "C", "C", "C", "C", "C", "C", "C", "C", "C", "C", "C", "C", "C", "C", "C", "C", "C", "C", "C", "C", "C", "C", "C", "C", "C", "C", "C", "C", "C", "C", "C", "C", "C", "C", "B", "B", "B", "B", "W", "W", "W", "B", "B", "B", "B", "B", "B", "W", "W", "W", "B", "B", "B", "B", "B", "B", "W", "W", "W", "B", "B", "B"], "cartesian_positions_angstrom": [[2.929, 3.612, -13.36], [0.413, 2.186, -13.359], [2.954, 0.718, -13.355], [-0.442, 3.664, -11.752], [-0.375, 0.721, -11.753], [2.077, 2.13, -11.75], [0.286, 2.494, -10.084], [3.276, 0.672, -10.086], [2.732, 3.353, -10.085], [1.261, 0.719, -10.044], [3.695, 0.725, -8.503], [0.038, 2.835, -8.502], [2.557, 2.974, -8.499], [1.256, 0.721, -8.45], [1.258, 3.634, -7.988], [-0.022, 1.412, -7.966], [2.494, 1.485, -7.968], [-1.218, 3.631, -7.962], [1.259, 3.633, -6.433], [-0.012, 1.436, -6.421], [-1.238, 3.625, -6.418], [2.512, 1.469, -6.421], [2.522, 0.004, -5.909], [2.522, 4.351, -5.911], [1.25, 2.178, -5.912], [3.778, 2.174, -5.904], [2.519, 0.003, -4.367], [2.518, 4.357, -4.367], [3.775, 2.176, -4.363], [1.256, 2.178, -4.368], [1.258, 0.724, -3.855], [0.001, 2.906, -3.853], [3.777, 0.722, -3.852], [2.515, 2.906, -3.854], [1.259, 0.727, -2.313], [0.0, 2.907, -2.313], [3.777, 0.727, -2.313], [2.518, 2.907, -2.313], [2.518, 1.454, -1.799], [1.259, 3.634, -1.799], [0.0, 1.454, -1.799], [-1.259, 3.634, -1.799], [2.518, 1.454, -0.257], [1.259, 3.634, -0.257], [0.0, 1.454, -0.257], [-1.259, 3.634, -0.257], [-1.259, 2.18, 0.257], [-2.518, 4.361, 0.257], [1.259, 2.18, 0.257], [0.0, 4.361, 0.257], [-1.259, 2.18, 1.799], [-2.518, 4.361, 1.799], [1.259, 2.18, 1.799], [0.0, 4.361, 1.799], [0.0, 2.907, 2.313], [1.259, 0.727, 2.313], [2.518, 2.907, 2.313], [3.777, 0.727, 2.313], [-0.003, 2.904, 3.852], [1.256, 0.725, 3.852], [2.516, 2.906, 3.848], [3.775, 0.725, 3.854], [2.518, 1.455, 4.363], [-0.001, 1.453, 4.357], [-1.263, 3.635, 4.363], [1.256, 3.629, 4.364], [-0.002, 1.452, 5.896], [2.524, 1.454, 5.907], [-1.263, 3.637, 5.905], [1.254, 3.625, 5.907], [-1.247, 2.193, 6.417], [5.017, 0.002, 6.411], [2.516, -0.001, 6.421], [1.264, 2.161, 6.416], [-1.238, 2.216, 7.958], [4.99, 0.001, 7.953], [-0.003, 4.36, 7.978], [1.275, 2.14, 7.958], [2.515, 2.907, 8.434], [1.214, 0.655, 8.494], [3.736, 0.797, 8.492], [0.079, 2.906, 8.494], [2.517, 2.903, 10.031], [1.036, 0.235, 10.078], [3.469, 1.153, 10.074], [0.519, 2.966, 10.075], [1.682, 1.49, 11.736], [1.698, 4.327, 11.736], [-0.882, 2.893, 11.739], [2.511, -0.005, 13.308], [-0.006, 1.449, 13.316], [2.512, 2.903, 13.356], [4.183, 0.008, 13.968], [1.667, 1.438, 13.965], [-0.83, 2.903, 13.966], [2.514, 2.903, 15.52], [2.512, -0.001, 15.548], [-0.006, 1.446, 15.555], [4.189, -0.006, 17.21], [1.671, 1.45, 17.21], [-0.846, 2.903, 17.209], [0.832, -0.004, 17.21], [3.349, 1.449, 17.21], [0.832, 2.902, 17.199], [2.507, 2.904, 18.876], [2.511, -0.004, 18.88], [-0.006, 1.45, 18.878], [4.189, -0.002, 20.457], [1.672, 1.447, 20.457], [-0.846, 2.9, 20.456]]}}], "notes_on_the_results": {"notes": ["at hole barriers under 0.59 eV the Fermi level is inside r²SCAN's own valence band, whose holes may hold the barrier up", "the search could add or remove atoms at the chemical potentials given, as if from a reservoir, and the interface energy includes what that gained; had the two crystals been their only source, with pure elements left over, the same cells would give 4.07 J/m², or less if those elements reacted in turn"]}, "run_times": ["structure search with the learned potential PET-MAD (110 atoms): 985 s on 16 vCPUs (AMD EPYC).", "r²SCAN relaxation in our DFT code (110 atoms): 265 s on 16 vCPUs (Intel Xeon).", "r²SCAN single point in our DFT code (110 atoms): 233 s on 16 vCPUs (Intel Xeon)."]}